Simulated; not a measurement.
{"formula": "Na2LiCrH6", "space_group": "Fm-3m", "property": "magnetic ordering temperature, exchange couplings and magnons", "method": {"name": "r²SCAN fit to collinear orders' energies, with a classical Monte Carlo", "program": "The DFT code and UppASD 6.0.2", "known_error": "On insulators in our tests, it came within a quarter of the measured ordering temperature for 8 of 17, and was mostly too high."}, "notes": ["The couplings are from the energies of collinear orders, with the relaxed crystal held. 12 runs were made, in cells of up to 40 atoms. The k-meshes have 25 to 64 points.", "The Curie–Weiss temperature is much rougher than an ordering temperature, and can have the wrong sign where couplings compete.", "A coupling's neighbours are the number of such pairs that an atom of its first site has, on average.", "With the same couplings, quantum spins S would have mean-field and Curie–Weiss temperatures (S + 1)/S times as large as these classical ones.", "For Cr, Mn, Fe and Ni, r²SCAN's couplings are about 1.2 to 2.2 times too strong (judging by Alaei et al., arXiv:2504.15764). Classical spins order too low, which partly hides that in the temperature.", "The remaining notes are on the crystal's structure and ground state.", "r²SCAN can choose the wrong magnetic order, or give one to a crystal that really has none."], "caution": "Some of these results are doubtful; see the notes after them.", "values": {"neel_temperature_K": 4.6, "mean_field_temperature_K": 13, "curie_weiss_temperature_K": -48, "model_keeps_the_order": true, "magnon_bandwidth_meV": 3.1, "fastest_magnon_speed_km_per_s": 1.5, "mean_spins_with_what_they_induce_μB": {"Cr": 3.0}, "chief_couplings": [{"pair": "Cr–Cr", "distance_Å": 5.17, "neighbours": 12, "spins": "67% opposed", "J_meV": -0.93}, {"pair": "Cr–Cr", "distance_Å": 7.31, "neighbours": 6, "spins": "33% opposed", "J_meV": -0.21}, {"pair": "Cr–Cr", "distance_Å": 8.95, "neighbours": 24, "spins": "33% opposed", "J_meV": 0.0}]}, "structure": {"cell": {"a": 7.31}, "sites": [["Na", "8c", 0.25, 0.25, 0.25], ["Li", "4a", 0, 0, 0], ["Cr", "4b", 0.5, 0.5, 0.5], ["H", "24e", 0.265, 0, 0]], "relaxed_in": "r²SCAN", "starting_structure": "a calculated one from the Alexandria database"}, "ground_state": {"method": "r²SCAN", "program": "dft", "energy_above_hull_meV_per_atom": 0, "magnetic_order": "antiferromagnetic"}, "notes_on_the_results": {"notes": ["They are fitted to E = −Σ J e·e over pairs of unit vectors, so a positive J favours parallel spins. There are 3 couplings, out to 9.0 Å, which take in those of longer bonds. The fit misses the energies by 0.01 meV per spin, where those energies span 7.8 meV per spin.", "All of one atom's couplings add up to: Cr +3.28 meV. In such a sum each counts as positive where it favours this order. In the model, parallel spins lie 7.8 meV per spin above this order, with the structure held.", "In the model this order is stable against every small turn, so no spiral, canting or other order lies lower.", "Couplings that oppose this order cancel 58% of those that favour it. The Monte Carlo's figure is sensitive to errors in that share.", "The magnons are from linear spin-wave theory without anisotropy. The lowest branch's long waves travel at up to 0.35 km/s. Another branch, with little or no gap, reaches 1.5 km/s, by the same theory in our own scripts. The second is taken as the magnons' speed.", "The remaining notes are on the crystal's structure and ground state.", "Without a U, the gap in r²SCAN of a compound with moments on an open d shell can be several times too narrow."]}, "run_times": {"this_property": ["r²SCAN single point, 10 runs (spin-polarised): from 7 s (20 atoms, 64 k-points) to 22 s (40 atoms, 32 k-points) on 4 vCPUs (Intel Xeon), summing to 2.0 min.", "r²SCAN single point, 2 runs (40 atoms, 36 k-points, spin-polarised): 4 to 7 s each on 16 vCPUs.", "UppASD, classical Heisenberg Monte Carlo temperature scan with the model's ground state and spin waves (4 spins and 84 couplings per cell, supercells of some thousands of spins): 16 s on 16 vCPUs (Intel Xeon).", "Together these used 15 vCPU-minutes."]}}